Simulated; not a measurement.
{"formula": "Na3B6O10Br", "space_group": "Pnma", "property": "phonon spectrum", "method": {"name": "harmonic phonons by finite displacements in r²SCAN", "program": "Our DFT code for the forces and phonopy 4.13 for the interpolation, with our own scripts for the force constants and sums", "known_error": "In our tests of r²SCAN, 11 of 136 crystals with a measured structure had an imaginary mode, and in 7 crystals whose lowest mode was at 20i to 73i cm⁻¹, VASP's lay within 9 cm⁻¹ of it."}, "notes": ["The force constants are from frozen waves at 8 distinct wavevectors, on a superlattice that is at least 14 Å across.", "The LO–TO splitting is from Born charges and ε∞ found by perturbation theory in our DFT code with r²SCAN.", "The zone's boundary is listed only where a wave doubles the cell.", "The dispersion's lines are in the reciprocal axes of the conventional cell, and run from Γ up to the wave that doubles the primitive cell. A point with * is interpolated, which is least sure for the lowest branches, and can make a real mode imaginary. At ζ = 0 the longitudinal modes have their shift for that direction. Only the lowest and the highest modes are listed, and … stands for the rest.", "A negative frequency is an imaginary one.", "Wavevectors q are in the reciprocal axes of the conventional cell.", "The remaining notes are on the crystal's structure and ground state.", "The gap in r²SCAN is typically 20 to 30% too narrow, by our tests."], "caution": "Some of these results are doubtful; see the notes after them.", "structure": {"cell": {"a": 12.805, "b": 9.895, "c": 7.492}, "sites": [["Na", "4a", 0, 0, 0], ["Na", "4b", 0, 0, 0.5], ["Na", "4c", 0.1918, 0.25, 0.0957], ["B", "4c", 0.0064, 0.25, 0.7554], ["B", "4c", 0.182, 0.25, 0.619], ["B", "8d", 0.1607, 0.6186, 0.2491], ["B", "8d", 0.2274, 0.0188, 0.5167], ["O", "4c", 0.1124, 0.25, 0.774], ["O", "4c", 0.2942, 0.25, 0.6817], ["O", "8d", 0.0464, 0.6298, 0.253], ["O", "8d", 0.1646, 0.1296, 0.5108], ["O", "8d", 0.1858, 0.5112, 0.1238], ["O", "8d", 0.2034, 0.5956, 0.4246], ["Br", "4c", 0.4619, 0.25, 0.2894]], "relaxed_in": "r²SCAN", "starting_structure": "a calculated one from the Materials Project"}, "values": {"has_imaginary_modes": true, "most_imaginary_frequency_cm-1": -33, "most_imaginary_at": "Γ", "highest_frequency_cm-1": 1499, "optical_frequencies_at_gamma_cm-1": [-33, -27, 39, 46, 56, 57, 57, 59, 60, 60, 62, 67, 70, 71, 73, 77, 77, 77, 77, 78, 83, 83, 88, 91, 94, 100, 101, 104, 105, 109, 114, 120, 121, 123, 128, 131, 137, 140, 145, 147, 148, 152, 155, 157, 158, 160, 162, 163, 164, 166, 169, 170, 174, 176, 177, 180, 181, 184, 188, 189, 191, 196, 199, 199, 215, 225, 225, 229, 236, 242, 243, 247, 252, 260, 268, 277, 299, 301, 304, 312, 313, 317, 318, 329, 330, 332, 338, 343, 348, 351, 363, 373, 373, 379, 379, 379, 382, 402, 408, 417, 419, 424, 429, 434, 435, 446, 452, 458, 458, 469, 484, 507, 520, 526, 529, 531, 531, 536, 536, 554, 563, 568, 568, 582, 593, 596, 597, 603, 604, 606, 618, 619, 625, 632, 638, 640, 660, 663, 664, 677, 679, 683, 691, 698, 704, 704, 712, 712, 713, 713, 716, 723, 727, 729, 729, 746, 753, 794, 794, 798, 801, 803, 820, 824, 825, 835, 842, 845, 856, 867, 867, 868, 872, 883, 891, 895, 911, 927, 930, 957, 964, 965, 965, 967, 967, 988, 989, 993, 994, 995, 1002, 1015, 1016, 1026, 1030, 1031, 1032, 1034, 1065, 1076, 1087, 1133, 1138, 1153, 1168, 1185, 1190, 1192, 1197, 1198, 1203, 1204, 1208, 1311, 1312, 1317, 1318, 1335, 1336, 1341, 1348, 1349, 1355, 1365, 1368, 1380, 1408, 1409, 1418, 1436, 1437, 1440, 1441, 1447, 1452, 1488, 1499], "frequencies_at_zone_boundary_cm-1": {"q = (1/2, 0, 0)": [-30, -30, 41, 41, 41, 41, 45, 45, 53, 53, 62, 62, 68, 68, 72, 72, 73, 73, 77, 77, 82, 82, 83, 83, 85, 85, 98, 98, 104, 104, 106, 106, 111, 111, 121, 121, 123, 123, 133, 133, 134, 134, 147, 147, 151, 151, 153, 153, 159, 159, 162, 162, 169, 169, 174, 174, 179, 179, 183, 183, 186, 186, 193, 193, 208, 208, 215, 215, 221, 221, 228, 228, 230, 230, 250, 250, 272, 272, 294, 294, 304, 304, 310, 310, 313, 313, 325, 325, 338, 338, 347, 347, 351, 351, 369, 369, 379, 379, 380, 380, 416, 416, 421, 421, 426, 426, 432, 432, 441, 441, 463, 463, 477, 477, 513, 513, 525, 525, 537, 537, 549, 549, 558, 558, 563, 563, 580, 580, 602, 602, 604, 604, 606, 606, 625, 625, 625, 625, 659, 659, 662, 662, 675, 675, 684, 684, 701, 701, 706, 706, 712, 712, 718, 718, 723, 723, 741, 741, 748, 748, 794, 794, 800, 800, 810, 810, 822, 822, 843, 843, 852, 852, 870, 870, 875, 875, 893, 893, 893, 893, 939, 939, 960, 960, 966, 966, 973, 973, 988, 988, 994, 994, 1004, 1004, 1018, 1018, 1031, 1031, 1033, 1033, 1047, 1047, 1090, 1090, 1143, 1143, 1166, 1166, 1191, 1191, 1191, 1191, 1197, 1197, 1209, 1209, 1313, 1313, 1316, 1316, 1335, 1335, 1345, 1345, 1357, 1357, 1376, 1376, 1409, 1409, 1414, 1414, 1438, 1438, 1442, 1442, 1454, 1454, 1494, 1494], "q = (0, 0, 1/2)": [14, 14, 47, 47, 55, 55, 57, 57, 60, 60, 66, 66, 68, 68, 73, 73, 78, 78, 81, 81, 81, 81, 88, 88, 88, 88, 103, 103, 103, 103, 110, 110, 114, 114, 123, 123, 129, 129, 134, 134, 138, 138, 141, 141, 147, 147, 152, 152, 154, 154, 160, 160, 166, 166, 170, 170, 178, 178, 183, 183, 185, 185, 186, 186, 204, 204, 204, 204, 212, 212, 230, 230, 236, 236, 247, 247, 271, 271, 280, 280, 300, 300, 314, 314, 314, 314, 323, 323, 349, 349, 356, 356, 359, 359, 362, 362, 378, 378, 378, 378, 402, 402, 410, 410, 419, 419, 440, 440, 445, 445, 481, 481, 499, 499, 509, 509, 513, 513, 529, 529, 541, 541, 560, 560, 562, 562, 580, 580, 595, 595, 617, 617, 618, 618, 626, 626, 639, 639, 657, 657, 673, 673, 679, 679, 680, 680, 686, 686, 705, 705, 707, 707, 712, 712, 716, 716, 731, 731, 755, 755, 799, 799, 800, 800, 802, 802, 817, 817, 846, 846, 863, 863, 866, 866, 868, 868, 887, 887, 934, 934, 938, 938, 940, 940, 964, 964, 975, 975, 987, 987, 990, 990, 993, 993, 1018, 1018, 1029, 1029, 1032, 1032, 1081, 1081, 1099, 1099, 1132, 1132, 1148, 1148, 1191, 1191, 1192, 1192, 1198, 1198, 1211, 1211, 1311, 1311, 1318, 1318, 1348, 1348, 1355, 1355, 1361, 1361, 1370, 1370, 1398, 1398, 1420, 1420, 1426, 1426, 1427, 1427, 1460, 1460, 1476, 1476], "q = (1/2, 0, 1/2)": [14, 14, 51, 51, 57, 57, 57, 57, 61, 61, 61, 61, 72, 72, 74, 74, 74, 74, 84, 84, 85, 85, 89, 89, 100, 100, 101, 101, 103, 103, 109, 109, 113, 113, 126, 126, 128, 128, 128, 128, 135, 135, 146, 146, 149, 149, 150, 150, 154, 154, 161, 161, 164, 164, 167, 167, 182, 182, 185, 185, 187, 187, 188, 188, 192, 192, 209, 209, 211, 211, 220, 220, 247, 247, 251, 251, 264, 264, 282, 282, 296, 296, 309, 309, 316, 316, 322, 322, 349, 349, 356, 356, 363, 363, 364, 364, 374, 374, 377, 377, 401, 401, 408, 408, 418, 418, 441, 441, 464, 464, 466, 466, 501, 501, 510, 510, 516, 516, 521, 521, 559, 559, 560, 560, 569, 569, 575, 575, 588, 588, 602, 602, 620, 620, 621, 621, 646, 646, 658, 658, 676, 676, 677, 677, 679, 679, 686, 686, 705, 705, 708, 708, 710, 710, 716, 716, 746, 746, 750, 750, 796, 796, 799, 799, 802, 802, 812, 812, 854, 854, 863, 863, 864, 864, 865, 865, 898, 898, 925, 925, 934, 934, 941, 941, 964, 964, 978, 978, 987, 987, 990, 990, 1004, 1004, 1008, 1008, 1030, 1030, 1031, 1031, 1087, 1087, 1092, 1092, 1134, 1134, 1146, 1146, 1191, 1191, 1192, 1192, 1197, 1197, 1212, 1212, 1313, 1313, 1316, 1316, 1349, 1349, 1355, 1355, 1362, 1362, 1370, 1370, 1399, 1399, 1420, 1420, 1426, 1426, 1427, 1427, 1464, 1464, 1473, 1473], "q = (0, 1/2, 0)": [17, 17, 35, 35, 50, 50, 54, 54, 57, 57, 63, 63, 68, 68, 74, 74, 75, 75, 77, 77, 82, 82, 89, 89, 92, 92, 103, 103, 106, 106, 110, 110, 116, 116, 120, 120, 125, 125, 131, 131, 144, 144, 145, 145, 146, 146, 153, 153, 155, 155, 162, 162, 169, 169, 171, 171, 178, 178, 182, 182, 185, 185, 186, 186, 188, 188, 195, 195, 221, 221, 241, 241, 241, 241, 246, 246, 283, 283, 283, 283, 290, 290, 306, 306, 319, 319, 324, 324, 340, 340, 352, 352, 359, 359, 367, 367, 387, 387, 391, 391, 405, 405, 412, 412, 420, 420, 434, 434, 457, 457, 457, 457, 505, 505, 514, 514, 520, 520, 532, 532, 544, 544, 546, 546, 557, 557, 573, 573, 597, 597, 600, 600, 625, 625, 628, 628, 641, 641, 643, 643, 678, 678, 679, 679, 680, 680, 683, 683, 704, 704, 712, 712, 722, 722, 725, 725, 738, 738, 749, 749, 798, 798, 805, 805, 807, 807, 812, 812, 849, 849, 860, 860, 868, 868, 872, 872, 903, 903, 903, 903, 917, 917, 949, 949, 961, 961, 970, 970, 989, 989, 992, 992, 1004, 1004, 1010, 1010, 1032, 1032, 1034, 1034, 1091, 1091, 1091, 1091, 1137, 1137, 1143, 1143, 1178, 1178, 1186, 1186, 1213, 1213, 1217, 1217, 1313, 1313, 1323, 1323, 1336, 1336, 1341, 1341, 1360, 1360, 1362, 1362, 1418, 1418, 1419, 1419, 1440, 1440, 1442, 1442, 1474, 1474, 1476, 1476], "q = (1/2, 1/2, 0)": [26, 26, 26, 26, 55, 55, 55, 55, 60, 60, 60, 60, 71, 71, 71, 71, 77, 77, 77, 77, 86, 86, 86, 86, 100, 100, 100, 100, 107, 107, 107, 107, 120, 120, 120, 120, 130, 130, 130, 130, 143, 143, 143, 143, 150, 150, 150, 150, 159, 159, 159, 159, 169, 169, 169, 169, 177, 177, 177, 177, 184, 184, 184, 184, 209, 209, 209, 209, 219, 219, 219, 219, 234, 234, 234, 234, 285, 285, 285, 285, 298, 298, 298, 298, 324, 324, 324, 324, 345, 345, 345, 345, 365, 365, 365, 365, 384, 384, 384, 384, 408, 408, 408, 408, 434, 434, 434, 434, 454, 454, 454, 454, 511, 511, 511, 511, 528, 528, 528, 528, 545, 545, 545, 545, 571, 571, 571, 571, 589, 589, 589, 589, 625, 625, 625, 625, 644, 644, 644, 644, 675, 675, 675, 675, 682, 682, 682, 682, 712, 712, 712, 712, 724, 724, 724, 724, 744, 744, 744, 744, 796, 796, 796, 796, 814, 814, 814, 814, 856, 856, 856, 856, 868, 868, 868, 868, 902, 902, 902, 902, 933, 933, 933, 933, 968, 968, 968, 968, 991, 991, 991, 991, 1007, 1007, 1007, 1007, 1032, 1032, 1032, 1032, 1094, 1094, 1094, 1094, 1140, 1140, 1140, 1140, 1182, 1182, 1182, 1182, 1215, 1215, 1215, 1215, 1317, 1317, 1317, 1317, 1336, 1336, 1336, 1336, 1362, 1362, 1362, 1362, 1418, 1418, 1418, 1418, 1442, 1442, 1442, 1442, 1474, 1474, 1474, 1474], "q = (0, 1/2, 1/2)": [36, 36, 42, 42, 53, 53, 54, 54, 58, 58, 60, 60, 63, 63, 66, 66, 74, 74, 77, 77, 78, 78, 84, 84, 95, 95, 107, 107, 107, 107, 108, 108, 114, 114, 126, 126, 126, 126, 131, 131, 140, 140, 142, 142, 151, 151, 152, 152, 155, 155, 159, 159, 167, 167, 169, 169, 178, 178, 181, 181, 184, 184, 186, 186, 194, 194, 208, 208, 212, 212, 232, 232, 236, 236, 246, 246, 279, 279, 280, 280, 300, 300, 309, 309, 323, 323, 334, 334, 336, 336, 348, 348, 357, 357, 370, 370, 376, 376, 393, 393, 397, 397, 404, 404, 424, 424, 440, 440, 458, 458, 472, 472, 481, 481, 504, 504, 534, 534, 535, 535, 543, 543, 547, 547, 568, 568, 586, 586, 591, 591, 603, 603, 621, 621, 629, 629, 642, 642, 647, 647, 661, 661, 669, 669, 695, 695, 699, 699, 704, 704, 706, 706, 714, 714, 716, 716, 734, 734, 743, 743, 797, 797, 800, 800, 818, 818, 827, 827, 838, 838, 864, 864, 865, 865, 869, 869, 883, 883, 907, 907, 945, 945, 954, 954, 967, 967, 977, 977, 983, 983, 991, 991, 999, 999, 1005, 1005, 1032, 1032, 1033, 1033, 1079, 1079, 1082, 1082, 1137, 1137, 1140, 1140, 1182, 1182, 1186, 1186, 1208, 1208, 1222, 1222, 1312, 1312, 1320, 1320, 1346, 1346, 1350, 1350, 1363, 1363, 1370, 1370, 1414, 1414, 1414, 1414, 1436, 1436, 1438, 1438, 1453, 1453, 1469, 1469], "q = (1/2, 1/2, 1/2)": [40, 40, 40, 40, 55, 55, 55, 55, 59, 59, 59, 59, 68, 68, 68, 68, 76, 76, 76, 76, 89, 89, 89, 89, 97, 97, 97, 97, 107, 107, 107, 107, 117, 117, 117, 117, 129, 129, 129, 129, 140, 140, 140, 140, 150, 150, 150, 150, 157, 157, 157, 157, 168, 168, 168, 168, 180, 180, 180, 180, 188, 188, 188, 188, 197, 197, 197, 197, 224, 224, 224, 224, 245, 245, 245, 245, 278, 278, 278, 278, 296, 296, 296, 296, 329, 329, 329, 329, 344, 344, 344, 344, 363, 363, 363, 363, 386, 386, 386, 386, 397, 397, 397, 397, 440, 440, 440, 440, 461, 461, 461, 461, 492, 492, 492, 492, 537, 537, 537, 537, 549, 549, 549, 549, 573, 573, 573, 573, 595, 595, 595, 595, 626, 626, 626, 626, 643, 643, 643, 643, 662, 662, 662, 662, 698, 698, 698, 698, 710, 710, 710, 710, 713, 713, 713, 713, 741, 741, 741, 741, 796, 796, 796, 796, 818, 818, 818, 818, 853, 853, 853, 853, 870, 870, 870, 870, 896, 896, 896, 896, 947, 947, 947, 947, 973, 973, 973, 973, 989, 989, 989, 989, 1002, 1002, 1002, 1002, 1033, 1033, 1033, 1033, 1083, 1083, 1083, 1083, 1137, 1137, 1137, 1137, 1183, 1183, 1183, 1183, 1216, 1216, 1216, 1216, 1316, 1316, 1316, 1316, 1347, 1347, 1347, 1347, 1367, 1367, 1367, 1367, 1414, 1414, 1414, 1414, 1437, 1437, 1437, 1437, 1462, 1462, 1462, 1462]}, "dispersion_cm-1": {"(ζ, 0, 0)": {"ζ = 0": [-33, -27, 0, 0, 0, 39, 48, 56, 57, 57, 59, 60, 60, 64, 67, 70, 73, "…", 1447, 1452, 1455, 1489, 1499], "ζ = 1/4*": [-32, -28, 23, 23, 40, 41, 47, 53, 55, 55, 60, 61, 64, 67, 68, "…", 1445, 1452, 1455, 1491, 1497], "ζ = 1/2": [-30, -30, 41, 41, 41, 41, 45, 45, 53, 53, 62, 62, 68, 68, 72, 72, 73, 73, 77, 77, 82, 82, 83, 83, 85, 85, 98, 98, 104, 104, "…", 1414, 1414, 1438, 1438, 1442, 1442, 1454, 1454, 1494, 1494]}, "(0, ζ, 0)": {"ζ = 0": [-33, 0, 0, 0, 23, 39, 46, 56, 57, 57, 59, 60, 60, 63, 67, 70, 71, "…", 1447, 1452, 1457, 1488, 1499], "ζ = 1/4*": [-26, 27, 27, 31, 38, 43, 49, 54, 57, 60, 60, 62, 67, 70, 70, "…", 1448, 1454, 1463, 1484, 1493], "ζ = 1/2": [17, 17, 35, 35, 50, 50, 54, 54, 57, 57, 63, 63, 68, 68, 74, 74, 75, 75, 77, 77, 82, 82, 89, 89, 92, 92, 103, 103, 106, 106, "…", 1419, 1419, 1440, 1440, 1442, 1442, 1474, 1474, 1476, 1476]}, "(0, 0, ζ)": {"ζ = 0": [-33, -27, 0, 0, 0, 40, 46, 57, 57, 59, 60, 60, 63, 64, 70, 71, 72, "…", 1443, 1447, 1452, 1488, 1499], "ζ = 1/4*": [-22, -20, 38, 39, 41, 46, 51, 57, 59, 59, 60, 63, 66, 69, 70, "…", 1441, 1447, 1458, 1479, 1492], "ζ = 1/2": [13, 13, 47, 47, 55, 55, 57, 57, 61, 61, 66, 66, 68, 68, 73, 73, 78, 78, 81, 81, 81, 81, 88, 88, 88, 88, 103, 103, 103, 103, "…", 1420, 1420, 1426, 1426, 1427, 1427, 1460, 1460, 1476, 1476]}}, "density_of_states": {"bin_width_cm-1": 100, "percent_of_modes": [11, 16, 7, 8, 5, 7, 7, 7, 6, 6, 5, 3, 2, 5, 5], "percent_imaginary": 0.3}, "mean_frequency_cm-1": null, "zero_point_energy_meV_per_atom": null, "vibrational_entropy_J_per_K_mol_atoms": null, "isochoric_heat_capacity_J_per_K_mol_atoms": null}, "ground_state": {"method": "r²SCAN", "program": "our DFT code", "energy_above_hull_meV_per_atom": 0, "magnetic_order": "none"}, "notes_on_the_results": {"notes": ["There are imaginary modes at 2 of the 8 wavevectors that were calculated. The lowest calculated mode is 33i cm⁻¹ at Γ. It has 79% of its kinetic energy on Na and 16% on Br. Na moves furthest. So the crystal would distort at 0 K, unless zero-point motion prevents it. Heat can make such a structure stable, which harmonic phonons can't show.", "The optical frequencies at Γ are without the shift of the longitudinal modes, which takes none above the highest.", "The sums over the modes don't count as values, since they need every mode to be real. With every imaginary mode, which is 0.3% of all, taken as a real one of the same size, the sums over the zone give a mean frequency of 591 cm⁻¹, a zero-point energy of 109.9 meV per atom, and at 298 K an entropy of 16.3 and a heat capacity of 14.3 J/(K·mol of atoms). The lowest gap in the spectrum runs from 761 to 794 cm⁻¹.", "The remaining notes are on the crystal's structure and ground state.", "The crystal's relaxation moved far from the starting structure."]}, "run_times": {"this_property": ["Our DFT code, r²SCAN single point, 292 runs: from 17 s (80 atoms, 16 k-points) to 2.2 min (160 atoms, 8 k-points) on 16 vCPUs, summing to 4.4 h.", "Our DFT code, r²SCAN DFPT permittivity and Born charges with their ground state (80 atoms, 12 k-points, further k-points of its own for the field's response): 45 s on 16 vCPUs (Intel Xeon).", "phonopy, phonon spectrum and thermal properties from given force constants (80 atoms): 35 s on 4 vCPUs (AMD EPYC).", "phonopy, phonon density of states from given force constants (80 atoms): 9 s on 4 vCPUs (AMD EPYC).", "phonopy, phonon dispersion from given force constants (80 atoms): 6 s on 4 vCPUs (AMD EPYC).", "Together these used 71 vCPU-hours."]}}